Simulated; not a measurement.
{"what": "The passage of one Ar atom from the gas through graphene with a single C vacancy.", "series": ["Gases through graphene with a single C vacancy (the gas changes)", "Ar through openings in graphene (the opening changes)"], "method": "Plane-wave PAW DFT in VASP 6.6.1, with Gaussian smearing of 0.05 eV, and a correction of the energy for the cell's dipole. Structures, and every value that names no other method, are from r²SCAN+rVV10 on a shifted 2×2 k-mesh, at its own lattice constant. Structures, paths and vibrations are on quicker settings (450 eV, coarser grids and softer datasets), and the values under energies are single points at 500 eV. At each minimum and top the next lower total moment was tried too. So was the next higher, if the free guest and the empty sheet have that much, if moments were opposed, or if the gap for turning a spin was under 1.2 eV. Where a low-lying state had two or more unpaired electrons on separate atoms, one start with those opposed was tried as well. The values of HSE06+D3(BJ), rev-vdW-DF2, RPBE+D3(0) are single points at those structures, from r²SCAN+rVV10's lowest spin state and any of another total within 0.4 eV, and not their own minima or saddles. D3 is added by the library dftd3, with no three-body term. Each value under energies includes the change that r²SCAN+rVV10 gave on a shifted 4×4 k-mesh. The periodic cell is neutral, with one guest, and the sheet free-standing, with no substrate or field. Spin is collinear, with no spin–orbit coupling. Energies are static, with no zero-point or thermal terms, except where they say so.", "search": "The learned potential PET-MAD-S 1.6 proposed the structures. It relaxed the gas from 36 random places and turns within the sheet, each at a fixed height and within 1.9 Å of the defect's middle, and from ten above it. From 4 of the lowest of those in which the gas and the sheet stayed whole, it pulled the gas out to both sides, which gave 4 whole ways through. r²SCAN+rVV10 followed the lowest 2 unlike ones from end to end, by our own optimiser: each image was relaxed across the path, with a spring to its proposed place, and the saddles of any highest humps were then converged with no spring. A saddle's order was tested only in the gas's own vibrations. Minima were relaxed in r²SCAN+rVV10 with every atom free and the cell fixed. No way was tried on which the gas comes out in pieces or changes atoms with the sheet, and reactions weren't searched for, so a lower route or minimum may exist.", "lab_check": "This kind missed four of its five marks against measurements, in r²SCAN+rVV10, one of them only for want of two rates. The barriers out of bilayer silica's cage for Ar, Kr and Xe are 1% under, 11% over and 22% over those that we infer from release temperatures on Ru (Zhong et al., Adv. Funct. Mater. 29, 1806583), so their rise from Ar to Xe is 57% too steep. Ten wells on graphene are 19% deeper in all than values scaled from graphite's, and neon's twice as deep. Three wells' heights are within 4%. Of twelve measured limits on rates through perfect sheets, ten are met, and for two we have no rate. We found no measured barrier for a known vacancy, boundary or hole, so those are unchecked.", "known_errors": "The search can miss a lower path or minimum. Eight random cases were searched again, harder and from another seed: seven gave the same within 2 meV, and one a top 16% higher. In cells 1.8 times as large, three cases on graphene and h-BN had tops and wells within 7%. The other functionals are at the main one's lattice constant, so part of their spread is strain. In graphene and h-BN, RPBE gains about 0.8 eV for each Å by which the sheet's bonds lengthen in all, which can be most of a low barrier, and rev-vdW-DF2 a third of that. On the chalcogenides that turns the relaxations' noise into up to 0.01 eV, or all of helium's well. ", "definitions": "Energies count from the free, relaxed gas and the empty sheet, unless they say otherwise. The path runs from above the sheet to below it. A height is that of the gas's centre of mass over the sheet's middle plane, as that lies about the opening. A well is a minimum in which the gas is whole, and none of its atoms lies within 1.2 times their covalent radii's sum of one of the sheet's. A minimum that fails that test counts as bonded, but for a noble gas's. The energy that is simply called the well's is that of the lowest before the path's first hump, or where the faces are alike, of any deeper one after its last, whose mirror image would come first. One within the opening is any between the first and last humps, and can lie outside the sheet. The contacts are the shortest, and the tightest for the atoms' covalent radii, and needn't be whole shells. An element's widening is the mean move, away from the gas and within the sheet's plane, of its atom that is nearest to the gas and any up to 0.3 Å further.", "empty_sheet": {"cell": "C71", "lattice_constant_A": 2.456, "faces_are_alike": true, "widest_straight_channel_radius_to_the_nuclei_A": 1.4, "buckling_A": 0.0, "cell_moment_muB": {"r²SCAN+rVV10": 2.0, "HSE06+D3(BJ)": 2.0, "rev-vdW-DF2": 1.85, "RPBE+D3(0)": 1.96}, "about": "It was relaxed from the lowest form that an earlier search, in our DFT code, had found from starts near the plain cut. One whose atoms have hopped to other sites could be lower.", "largest_move_as_the_opening_relaxed_A": 0.2}, "free_gas": {"moment_muB": 0}, "energies": {"top_over_the_free_gas_eV": {"r²SCAN+rVV10": 9.07, "HSE06+D3(BJ)": 9.27, "rev-vdW-DF2": 8.73, "RPBE+D3(0)": 9.16}, "well_over_the_free_gas_eV": {"r²SCAN+rVV10": -0.101, "HSE06+D3(BJ)": -0.098, "rev-vdW-DF2": -0.092, "RPBE+D3(0)": -0.081}, "top_over_the_well_eV": {"r²SCAN+rVV10": 9.17, "HSE06+D3(BJ)": 9.37, "rev-vdW-DF2": 8.82, "RPBE+D3(0)": 9.24}}, "agreement": {"top_over_the_free_gas": "The 4 functionals span 0.54 eV (6% of r²SCAN+rVV10's value), and agree on the sign.", "well_over_the_free_gas": "The 4 functionals span 0.020 eV (20% of r²SCAN+rVV10's value), and agree on the sign."}, "the_gas's_vibrations_per_cm": {"about": "Harmonic, with the sheet held still, and negative where imaginary. Those under about 100 are within the noise.", "at_the_top": [228, 337], "along_the_path": -196}, "what_zero_point_energy_would_add_to_the_top_eV": 0.035, "rates": {"about": "Passages a second through one opening, from the gas at 1 bar, by harmonic transition-state theory with no tunnelling: the prefactor times exp(−top/kT). The prefactor has the ideal gas's free energy, and its vibrations and zero-point energy, free and at the top, with the sheet held still and soft or imaginary modes taken as at least 50 cm⁻¹. It counts one saddle, however many alike there are, and assumes that the opening is empty, so it's rough, by a factor of ten or more. A method whose rate would exceed that at which the gas arrives at the channel is left out.", "at_25_C": {"the_gas's_entropy_J_per_mol_K": 155, "log10_of_arrivals_per_s": 8.2, "log10_of_the_prefactor_per_s": 5.5, "log10_of_the_rate_per_s": {"r²SCAN+rVV10": -147.8, "HSE06+D3(BJ)": -151.2, "rev-vdW-DF2": -142.1, "RPBE+D3(0)": -149.4}, "spread_in_decades": 9.1}, "at_400_C": {"the_gas's_entropy_J_per_mol_K": 172, "log10_of_arrivals_per_s": 8.0, "log10_of_the_prefactor_per_s": 5.7, "log10_of_the_rate_per_s": {"r²SCAN+rVV10": -62.2, "HSE06+D3(BJ)": -63.7, "rev-vdW-DF2": -59.7, "RPBE+D3(0)": -62.9}, "spread_in_decades": 4.0}}, "well_before_the_top": {"height_A": 3.27, "from_the_axis_A": 0.56, "closest_contacts_A": ["Ar to C 3.45", "Ar to C 3.66", "Ar to C 3.68", "Ar to C 3.85"], "bader_charge_e": 0.0, "largest_move_of_a_sheet_atom_A": 0.04, "cell_moment_muB": {"r²SCAN+rVV10": 2.0, "HSE06+D3(BJ)": 2.0, "rev-vdW-DF2": 1.87, "RPBE+D3(0)": 1.96}}, "top_of_the_path": {"height_A": 0.05, "from_the_axis_A": 0.2, "closest_contacts_A": ["Ar to C 1.87", "Ar to C 1.97", "Ar to C 2.10"], "bader_charge_e": 0.19, "widening_A": {"C": 0.39}, "largest_move_of_a_sheet_atom_A": 1.06, "cell_moment_muB": {"r²SCAN+rVV10": 2.0, "HSE06+D3(BJ)": 2.0, "rev-vdW-DF2": 0.0, "RPBE+D3(0)": 0.0}, "largest_opposed_moments_in_the_atoms'_spheres_muB": {"rev-vdW-DF2": [0.36, -0.18], "RPBE+D3(0)": [0.37, -0.2]}, "energy_of_deforming_the_sheet_alone_eV": 4.07}, "path": {"about": "In r²SCAN+rVV10 on the quicker settings and the coarser mesh, with the smearing's entropy. Here energies count from the first image, in which the gas is already near the sheet, at about -0.08 eV from the free gas. The images include the saddles that were climbed. The others are only roughly relaxed, on springs, and can lie a few per cent over those. Of two humps that mirror each other only one was climbed.", "images_height_A": [3.03, 2.53, 2.02, 1.53, 1.08, 0.63, 0.05, -0.47, -1.0, -1.52, -2.03, -2.54, -3.03], "images_eV": [0.0, 0.22, 1.19, 4.15, 6.47, 8.79, 9.14, 8.07, 5.81, 3.09, 1.16, 0.3, 0.0], "images_cell_moment_muB": [2.0, 2.0, 2.0, 0.8, 2.0, 2.0, 2.0, 2.0, 2.0, 2.0, 2.0, 2.0, 2.0], "saddles": [{"height_A": 0.05, "eV": 9.14}], "other_paths_tops_eV": [9.15]}, "structures": {"about": "Cartesian positions in Å, from r²SCAN+rVV10, of the guest and then of 24 of the sheet's atoms about its way.", "cell": [[14.737, 0.0, 0.0], [-7.368, 12.762, 0.0], [0.0, 0.0, 14.0]], "empty": ["C 1.19 -0.51 0.00", "C -1.14 1.99 0.00", "C 0.15 1.28 0.00", "C -1.18 3.46 0.00", "C 1.15 -1.98 0.00", "C 2.40 -2.75 0.00", "C 2.46 0.05 0.00", "C 3.68 -0.68 0.00", "C 1.28 2.10 0.00", "C 2.53 1.46 0.00", "C 0.02 4.22 0.00", "C 1.25 3.53 0.00", "C 3.66 -2.09 0.00", "C 3.73 2.15 0.00", "C -3.73 -0.74 0.00", "C -3.72 -2.15 0.00", "C -2.50 -2.86 0.00", "C -2.50 -0.04 0.00", "C -1.37 -0.79 0.00", "C -3.65 2.10 0.00", "C -2.43 1.38 0.00", "C 0.00 -4.21 0.00", "C -1.28 -2.15 0.00", "C -0.02 -2.80 0.00"], "well_before_the_top": ["Ar -0.47 -0.30 3.25", "C 1.19 -0.51 0.00", "C -1.14 1.99 -0.01", "C 0.15 1.28 0.00", "C -1.18 3.46 0.00", "C 1.15 -1.98 -0.01", "C 2.40 -2.75 0.00", "C 2.46 0.05 0.01", "C 3.68 -0.68 0.01", "C 1.28 2.10 0.01", "C 2.53 1.46 0.01", "C 0.02 4.22 0.00", "C 1.25 3.53 0.01", "C 3.66 -2.09 0.00", "C 3.73 2.15 0.01", "C -3.73 -0.74 -0.02", "C -3.73 -2.15 -0.01", "C -2.50 -2.86 -0.02", "C -2.50 -0.04 -0.03", "C -1.37 -0.79 -0.05", "C -3.65 2.10 -0.01", "C -2.43 1.38 -0.02", "C 0.00 -4.21 -0.01", "C -1.28 -2.15 -0.03", "C -0.02 -2.80 -0.02"], "top_of_the_path": ["Ar 0.20 0.01 0.24", "C 1.49 -0.89 -0.94", "C -1.26 2.21 0.68", "C 0.05 1.77 0.86", "C -1.25 3.60 0.38", "C 1.26 -2.19 -0.48", "C 2.49 -2.89 -0.40", "C 2.52 -0.01 -0.55", "C 3.74 -0.71 -0.46", "C 1.26 2.19 0.28", "C 2.43 1.40 -0.15", "C 0.00 4.29 0.22", "C 1.25 3.60 0.17", "C 3.71 -2.15 -0.44", "C 3.67 2.12 -0.16", "C -3.74 -0.72 0.33", "C -3.71 -2.14 0.17", "C -2.48 -2.87 0.14", "C -2.55 -0.04 0.70", "C -1.53 -0.95 0.94", "C -3.69 2.12 0.40", "C -2.47 1.42 0.68", "C 0.00 -4.24 -0.09", "C -1.26 -2.17 0.32", "C 0.01 -2.81 -0.08"]}, "run_times": ["r²SCAN+rVV10 relaxations of the perfect sheet's unit in VASP, at eight lattice constants (2 atoms): 292 s on 8 vCPUs (AMD EPYC).", "r²SCAN+rVV10 relaxation in VASP, with any trials of other spin states, 4 runs (71 to 72 atoms): 7,389 to 10,787 s each on 16 vCPUs (AMD EPYC).", "a search for resting places and paths, by the learned potential PET-MAD-S 1.6 (72 atoms): 735 s on 8 vCPUs (AMD EPYC).", "r²SCAN+rVV10 relaxation of one image across its path, in VASP, 29 runs (72 atoms): 995 to 5,418 s each on 16 vCPUs (AMD EPYC, Intel Xeon).", "r²SCAN+rVV10 search for a saddle in VASP, with the guest's vibrations and any trials of other spin states there, 2 runs (72 atoms): 8,883 to 13,773 s each on 16 vCPUs (AMD EPYC).", "single points in VASP, with any trials of other spin states, by r²SCAN+rVV10, rev-vdW-DF2, RPBE+D3(0), 3 runs (71 to 72 atoms): 10,162 to 10,537 s each on 16 vCPUs (AMD EPYC, Intel Xeon).", "single points in VASP, with any trials of other spin states, by r²SCAN+rVV10, HSE06+D3(BJ), 3 runs (71 to 72 atoms): 5,451 to 10,394 s each on 32 vCPUs (AMD EPYC, Intel Xeon).", "single points in VASP, with any trials of other spin states, by r²SCAN+rVV10 (71 atoms): 2,821 s on 16 vCPUs (AMD EPYC).", "single points in VASP, with any trials of other spin states, by r²SCAN+rVV10, rev-vdW-DF2, RPBE+D3(0) (1 atoms): 249 s on 8 vCPUs (AMD EPYC).", "single points in VASP, with any trials of other spin states, by r²SCAN+rVV10, HSE06+D3(BJ) (1 atoms): 208 s on 8 vCPUs (AMD EPYC).", "single points in VASP, with any trials of other spin states, by r²SCAN+rVV10 (1 atoms): 88 s on 8 vCPUs (AMD EPYC)."]}